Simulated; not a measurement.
{"formula": "Mo2C", "space_group": "P-3m1", "property": "relaxed structure and formation energy", "method": {"name": "r²SCAN", "program": "dft", "known_error": "On alloys and other crystals with few anions or none in our tests, it missed measured formation enthalpies by 0.05 eV per atom and volumes by 1.5% on average. Its competing phases and elements may have used any of our builds. Put on one zero, their energies agreed within 0.13 meV per atom in nine of ten, but about one magnetic run in fifty ended in another state."}, "notes": ["A learned potential took the relaxation's first steps, and DFT finished it. No distortion of lower symmetry was looked for, except any that an order of spins or orbitals brings, so the crystal may be unstable against one.", "The hull is built from a list of measured and predicted phases of these elements, in the same method. Most of those were relaxed by a learned potential and then loosely by DFT, which in a few left the potential's cell as it was.", "In our tests the cohesive energies of 22 transition metals missed by 0.4 eV per atom on average, and a compound carries its elements' errors in proportion.", "The states at the Fermi level are averaged over about 0.1 eV.", "The formation energy is relative to bcc Mo and graphite.", "The relaxed crystal is itself among the listed phases, one from the Materials Project."], "values": {"formation_energy_eV_per_atom": -0.066, "energy_above_hull_meV_per_atom": 66, "cohesive_energy_eV_per_atom": 6.36, "band_gap_eV": 0.0, "states_at_fermi_level_per_eV_per_atom": 0.45, "unenhanced_sommerfeld_coefficient_mJ_per_K2_per_mol_of_atoms": 1.06, "density_g_per_cm3": 9.04, "volume_Å3_per_atom": 12.49, "magnetic_order": "none", "dimensions_of_bonding": 3, "is_polar": false, "nearest_neighbours_Å": {"Mo–C": 2.11}, "neighbours": {"Mo": "3 C at 2.11 Å and 12 Mo (3 at 2.91, 3 at 2.92 and 6 at 3.05 Å)", "C": "6 Mo at 2.11 Å [CMo₆ octahedron]"}, "lowest_mixture_of_other_formulas": [{"formula": "MoC", "space_group": "P-6m2", "share_of_atoms": 0.667, "formation_energy_eV_per_atom": -0.159, "structure_is_from": "the Materials Project"}, {"formula": "Mo", "share_of_atoms": 0.333}], "energy_above_that_mixture_meV_per_atom": 40}, "measured": ["Measured on Mo2C (alpha-Mo2C, orthorhombic, Pbcn): Sommerfeld coefficient 2.27 mJ/(K²·mol of atoms) (polycrystal, nominal composition Mo0.65C0.35, calorimetry).", "Measured on MoC0.5 (α-Mo2C, orthorhombic, Pbcn): Sommerfeld coefficient 2.27 mJ/(K²·mol of atoms) (carbon ordered, low-temperature heat capacity).", "Measured on Mo2C (hexagonal, L'3 type, P63/mmc): band gap 0 eV (a metal, no gap).", "Measured on Mo2C (phase not stated): band gap 0 eV (a metal, no gap).", "Measured on Mo2C (β, hexagonal, P63/mmc): cohesive energy 7.18 eV per atom (atomization energy from thermochemical data at 298 K).", "Measured: density 9.06 g/cm³ (Mo2C type, hexagonal, x-ray).", "Measured on Mo2C (phase not stated): formation enthalpy -10.9 kcal/mol, or -0.158 eV/atom (298 K).", "Measured on Mo2C (cph metal sublattice): formation enthalpy -0.16 eV/atom (298 K)."], "structure": {"cell": {"a": 3.052, "c": 4.645}, "sites": [["Mo", "2d", "1/3", "2/3", 0.2505], ["C", "1a", 0, 0, 0]], "relaxed_in": "r²SCAN", "before_relaxation": {"source": "a calculated one from the Materials Project", "space_group": "P-3m1", "cell": {"a": 3.056, "c": 4.639}, "sites": [["Mo", "2d", "1/3", "2/3", 0.2502], ["C", "1a", 0, 0, 0]]}}, "notes_on_the_results": {"notes": ["Through its 3 C, Mo shares edges with 3 Mo, and corners with 9 Mo (Mo–C–Mo 93 to 180°).", "The crystal lies 66 meV per atom above another structure of this formula, one from the Materials Project in space group Pbcn. That structure has a formation energy of −0.132 eV per atom and 12.4 Å³ per atom, and is listed with 12 atoms in its primitive cell. On its own mesh of k-points, that structure's gap is zero in r²SCAN. The Materials Project or the COD lists a sample in that space group.", "No lower state came from starting with parallel spins."]}, "run_times": {"relaxation_and_ground_state": ["The learned potential PET-MAD, first guess at the structure, which DFT may not use (3 atoms): 15 s on 4 vCPUs (AMD EPYC).", "r²SCAN single point, 4 runs (3 atoms): from 3 s (972 k-points, light settings) to 7 s (972 k-points, spin-polarised, light settings) on 4 vCPUs (AMD EPYC), summing to 20 s.", "r²SCAN relaxation (3 atoms, 1,176 k-points, 6 steps): 7 s on 4 vCPUs (AMD EPYC).", "r²SCAN relaxation (3 atoms, 6,776 k-points, 6 steps): 10 s on 16 vCPUs (AMD EPYC).", "r²SCAN single point with band energies (3 atoms, 1,521 k-points, bands at 622 k-points): 8 s on 4 vCPUs (AMD EPYC).", "Together these used 6.0 vCPU-minutes."]}}